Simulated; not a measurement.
{"material": "amorphous Sb₁₅S₈₅", "family": "selector and phase-change alloys", "design": {"base": "S", "second": "Sb", "second_percent": 15, "third": null, "third_percent": 0, "fourth": null, "fourth_percent": 0}, "nominal_atomic_percent": {"S": 85.0, "Sb": 15.0}, "method": "One cell of this glass. A learned potential (a NEP) made a melt of about 100 atoms at 1400 K. The DFT code then cooled it on r²SCAN+rVV10's own forces, from 1200 to 300 K at 14 K/ps under 0.3 GPa, at Γ, with large-core PAW datasets, a cutoff of 300 eV, a smearing of 0.15 eV, steps of 7 fs and a loose convergence of the electrons. It then relaxed the atoms and the volume at 0 K, with its usual datasets. One cell's values scatter about the glass's. The load was chosen to bring six trial glasses near their measured densities when a learned potential cooled them. So fast a quench leaves more disorder than a real glass has, and the composition may really crystallise or unmix. The DFT code calculated the cells in r²SCAN+rVV10 at Γ, without spin. A cell counts as relaxed if no force is over 0.15 eV/Å. A learned potential proposes how the ions follow a strain or a field, and directions in which it slides are pinned. That can leave one cell's modulus a fifth too high. The moduli are Voigt's averages, an upper bound. Neighbours are counted within 0.4 Å of the sum of their covalent radii but not across four-membered rings, and their means are over the atoms. The mean bond length averages each kind of bond's median. The formation energy is from the elements' crystals, in the same build and at the same cutoff but on their own k-meshes, with no correction. The electrons' responses are plain r²SCAN's. ε∞ and the Born charges are by perturbation theory, on a shifted 2×2×2 mesh. The spectrum is the DFT code's, of independent electrons on a 2×2×2 mesh, with the empty bands raised by HSE06's shift. Tauc's line is fitted where α is 100,000 to 400,000 per cm. The index is at 1550 nm, from that spectrum alone. The index leaves out the defects' absorption, below the Tauc gap or under 0.25 eV in r²SCAN. From that cut up to the foot of the range of Tauc's fit, or to 0.2 eV above the cut if that is higher, ε₂ is capped by a curve of Tauc's form, (1 − cut/E)², which is scaled to meet the spectrum there, so that ε₂ falls to zero with no step. That shape is a choice. The cut, and the share of ε₂ that the cap keeps, are the whole glass's. A nearly gapless cell's index can be a fifth from the others'.", "check_against_measurements": "None of these values has been checked against measurements.", "atoms_in_the_cell": {"S": 83, "Sb": 14}, "density_g_per_cm3": 2.715, "youngs_modulus_gpa": null, "mean_coordination": 2.144, "mean_bond_length_angstrom": 2.238, "formation_energy_ev_per_atom": -0.014, "static_dielectric_constant": 8.449, "refractive_index": 2.327, "tauc_gap_ev": 2.169, "bulk_modulus_gpa": null, "shear_modulus_gpa": null, "electronic_dielectric_constant": 5.563, "hse06_gap_between_levels_at_gamma_ev": 2.1, "failures": [], "structure_relaxed_by_dft": {"cubic_cell_side_angstrom": 13.873, "positions_angstrom": {"S": [[13.771, 6.413, 7.753], [0.776, 9.446, 5.011], [1.299, 9.15, 9.573], [4.808, 11.244, 6.009], [3.943, 0.664, 6.954], [9.548, 2.516, 13.511], [5.134, 12.403, 4.377], [2.619, 7.777, 0.221], [13.005, 4.733, 10.557], [6.968, 3.519, 7.403], [11.249, 5.05, 2.765], [7.072, 3.56, 5.382], [7.193, 12.748, 4.227], [10.702, 12.753, 2.279], [10.684, 4.476, 6.617], [4.552, 12.071, 13.595], [4.523, 1.394, 8.731], [6.12, 12.52, 10.282], [4.066, 8.913, 7.863], [7.731, 13.536, 6.043], [0.842, 12.076, 7.725], [0.879, 8.448, 13.209], [6.875, 2.863, 1.388], [9.857, 1.684, 3.697], [2.39, 6.255, 5.618], [8.251, 8.392, 0.642], [0.506, 0.072, 7.839], [5.835, 1.994, 4.7], [0.298, 4.643, 8.926], [11.573, 8.226, 5.334], [11.224, 0.953, 2.426], [9.604, 6.915, 11.496], [0.507, 0.854, 5.686], [7.394, 8.585, 6.166], [9.015, 10.076, 10.799], [10.802, 6.7, 1.606], [0.556, 4.515, 1.927], [0.403, 5.69, 5.94], [10.532, 11.787, 6.552], [2.128, 7.411, 10.35], [12.485, 3.964, 1.531], [1.584, 11.222, 2.028], [9.318, 13.673, 11.07], [7.488, 6.702, 7.025], [1.593, 13.357, 4.715], [3.034, 9.933, 2.681], [6.587, 2.093, 11.336], [5.571, 5.51, 13.068], [11.932, 3.032, 5.84], [13.039, 9.369, 6.265], [4.136, 12.099, 9.876], [9.708, 7.082, 9.59], [12.38, 11.985, 1.434], [12.84, 11.778, 11.405], [8.535, 11.916, 7.039], [5.41, 9.111, 11.525], [3.182, 3.629, 10.726], [6.488, 11.467, 0.066], [9.865, 9.329, 9.15], [2.403, 8.003, 2.257], [12.065, 0.291, 8.424], [3.511, 5.255, 6.993], [13.111, 9.006, 9.692], [1.312, 3.086, 3.176], [10.461, 3.934, 8.575], [6.537, 9.701, 3.235], [3.95, 2.182, 5.538], [0.254, 5.188, 12.288], [2.728, 1.92, 9.71], [12.076, 8.245, 2.107], [3.982, 4.524, 0.048], [11.521, 12.27, 8.351], [1.448, 2.175, 13.416], [10.672, 1.421, 5.61], [6.423, 6.063, 2.698], [7.902, 3.399, 10.478], [13.428, 6.837, 13.27], [11.119, 2.244, 12.227], [12.558, 9.717, 11.53], [4.096, 1.06, 1.762], [7.57, 6.845, 9.042], [11.14, 9.299, 3.623], [12.247, 0.753, 13.054]], "Sb": [[5.94, 9.209, 0.829], [8.141, 7.872, 3.09], [10.907, 12.528, 12.749], [4.952, 8.783, 5.516], [1.62, 1.027, 1.693], [7.535, 5.132, 0.72], [4.731, 3.345, 2.445], [7.952, 0.677, 12.869], [6.755, 10.21, 9.71], [13.786, 11.575, 3.899], [8.734, 2.129, 8.539], [4.079, 6.764, 8.933], [3.789, 2.266, 12.722], [3.539, 10.646, 11.786]]}}, "notes_on_the_results": {"why_null": "Values of youngs_modulus_gpa, bulk_modulus_gpa and shear_modulus_gpa that aren't known to be sound are left out."}, "run_times": ["melt and quench on a learned NEP in LAMMPS, and an anneal on PET-MAD-S 1.6, of which only 4 hot melts are used here, 6 runs (97 to 104 atoms): 1,121 to 1,976 s each on 4 vCPUs (AMD EPYC).", "r²SCAN+rVV10 dynamics in the DFT code, for one of a quench's four stages, 16 runs (97 to 104 atoms): 241 to 417 s each on one H100.", "r²SCAN+rVV10 relaxation, 4 runs (97 to 104 atoms): 73 to 265 s each on 8 vCPUs (AMD EPYC, Intel Xeon).", "r²SCAN optical spectrum and HSE06 levels in the DFT code, 4 runs (97 to 104 atoms): 73 to 302 s each on 16 vCPUs (AMD EPYC, Intel Xeon).", "r²SCAN+rVV10 elastic constants in the DFT code, with the ions' moves proposed by the learned potential PET-MAD-S 1.6, 4 runs (97 to 104 atoms): 216 to 280 s each on 16 vCPUs (AMD EPYC, Intel Xeon).", "r²SCAN response to a field in the DFT code, 4 runs (97 to 104 atoms): 14 to 16 s each on one H100.", "r²SCAN+rVV10 force constants in the DFT code, along moves proposed by the learned potential PET-MAD-S 1.6, 4 runs (97 to 104 atoms): 148 to 380 s each on 16 vCPUs (Intel Xeon)."]}